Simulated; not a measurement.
{"formula": "NaBeB3O6", "space_group": "Pna2_1", "property": "spin–orbit splittings at the band edges", "method": {"name": "r²SCAN with spin–orbit coupling", "program": "dft", "known_error": "In our tests on 11 semiconductors with no atom heavier than tellurium, r²SCAN's split-off energies were typically 5% under the measured ones (in Carrier and Wei, arXiv:cond-mat/0403409), while its gaps are usually too narrow, and its spin splittings have had only one test against measurement (Sakano et al., arXiv:1205.3005)."}, "notes": ["The bands, and so the gap, were made self-consistent with spin–orbit coupling, with no atom moved.", "The remaining notes are on the crystal's structure and ground state.", "The gap in r²SCAN is typically 20 to 30% too narrow, by our tests."], "structure": {"cell": {"a": 9.2, "b": 11.881, "c": 4.335}, "sites": [["Na", "4a", 0.1744, 0.1121, 0], ["Be", "4a", 0.0911, 0.5436, 0.0622], ["B", "4a", 0.0683, 0.7574, 0.1091], ["B", "4a", 0.083, 0.3356, 0.2274], ["B", "4a", 0.2222, 0.8976, 0.3869], ["O", "4a", 0.029, 0.2392, 0.3617], ["O", "4a", 0.0382, 0.4409, 0.2978], ["O", "4a", 0.1039, 0.8651, 0.2105], ["O", "4a", 0.1134, 0.6612, 0.2321], ["O", "4a", 0.1948, 0.3131, 0.0238], ["O", "4a", 0.2442, 0.506, 0.9164]], "relaxed_in": "r²SCAN", "starting_structure": "a measured one from the Crystallography Open Database"}, "values": {"r²SCAN_gap_without_the_coupling_eV": 6.06, "r²SCAN_gap_with_the_coupling_eV": 6.06, "valence_top_at": "Γ", "conduction_bottom_at": "Γ", "valence_spin_splitting_meV": 0, "valence_spin_splitting_coefficient_α_eV_Å": "under 0.05", "conduction_spin_splitting_meV": 0, "conduction_spin_splitting_coefficient_α_eV_Å": "under 0.05"}, "ground_state": {"method": "r²SCAN", "program": "dft", "energy_above_hull_meV_per_atom": 9, "magnetic_order": "none"}, "notes_on_the_results": {"notes": ["Without the coupling, neither edge is a threefold level that lies clear of the other bands, so no split-off energy is given.", "Spins at the valence edge: the band's two branches lie within 1 meV of each other. Near Γ they have no splitting that is linear in k, or one with a coefficient under 0.05 eV Å. The fit gives about 0.010, which is too small to be resolved here.", "Spins at the conduction edge: the band's two branches lie within 1 meV of each other. Near Γ they have no splitting that is linear in k, or one with a coefficient under 0.05 eV Å."]}, "run_times": {"this_property": ["r²SCAN+SOC single point with band energies (44 atoms, 24 k-points, with a search for the band edges over many further k-points): 2.9 min on 16 vCPUs (AMD EPYC)."]}}